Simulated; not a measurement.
{"formula": "Cs2HfW3O12", "space_group": "C2", "property": "refractive index and optical absorption", "method": {"name": "r²SCAN by independent particles, moved to HSE06's gap, without excitons, local fields, phonons or spin–orbit coupling", "program": "dft", "known_error": "In our tests on 54 crystals with direct gaps over 1.2 eV, it missed the refractive index measured below the gap by 3% on average, while Abbe numbers were about a quarter too high, and absorption near the edge was often only half the measured."}, "notes": ["If p, d or f levels of W form a band edge, spin–orbit coupling mixes them, which can brighten a weak or forbidden transition, though not one that parity forbids.", "The onsets share the error of HSE06's gap. In our tests on 35 oxides of early transition metals to which it gave over 4 eV, HSE06's gap was always wider than the measured one, mostly an edge of absorption, by 1.0 eV on average.", "Coordinates of k are in the reciprocal axes of the conventional cell.", "The remaining notes are on the crystal's structure and ground state.", "In a wide-gap oxide of Ti, V, Nb, Ta, Mo or W, the gap in r²SCAN is typically 0 to 15% below the measured edge of absorption, by our tests."], "caution": "The crystal's structure or ground state is in some doubt; see the notes after the results.", "values": {"refractive_index_at_long_wavelengths": 2.04, "electronic_permittivity": 4.15, "refractive_index_at_589_nm": 2.1, "refractive_index_at_589_nm_by_polarisation": {"along b": 2.04, "along a": 2.1, "perpendicular to the ab plane": 2.15}, "birefringence_at_long_wavelengths": 0.091, "birefringence_at_589_nm": 0.102, "abbe_number": 25, "onset_of_direct_absorption_at_1_per_μm_eV": 4.64, "onset_above_band_gap_eV": 0.23, "onset_of_direct_absorption_at_10_per_μm_eV": 5.19, "direct_absorption_at_589_nm_per_μm": 0, "efficiency_of_an_ideal_solar_cell_0.5_μm_thick_by_direct_absorption_percent": 0.0}, "structure": {"cell": {"a": 12.866, "b": 7.459, "c": 7.364, "beta": 125.65}, "sites": [["Cs", "4c", 0.1289, 0, 0.8803], ["Hf", "2a", 0, 0.4689, 0], ["W", "2b", 0, 0.5156, 0.5], ["W", "4c", 0.2471, 0.2598, 0.5148], ["O", "4c", 0.0623, 0.4699, 0.7969], ["O", "4c", 0.1277, 0.3028, 0.5644], ["O", "4c", 0.122, 0.6722, 0.5553], ["O", "4c", 0.1344, 0.277, 0.2031], ["O", "4c", 0.1311, 0.6656, 0.203], ["O", "4c", 0.1893, 0.9826, 0.4387]], "relaxed_in": "r²SCAN", "starting_structure": "a calculated one from the Materials Project"}, "ground_state": {"method": "r²SCAN", "program": "dft", "energy_above_hull_meV_per_atom": 0, "magnetic_order": "none"}, "notes_on_the_results": {"notes": ["Every transition is moved up by 1.01 eV, which makes the least direct gap 4.43 eV, as in HSE06. That is also its band gap, to within 0.02 eV.", "The transition across r²SCAN's least direct gap, at the zone-boundary point k = (1, 0, 0), is weak: its Kane energy 2|p|²/m is 0.02 eV, as a mean over polarisations. The first transition at that point whose mean Kane energy is 1 eV or more lies 0.88 eV higher.", "The polarisations' onsets lie close together: their spread, from where one reaches 1 per μm to where all do, is 0.08 eV.", "Up to 11 eV, the mean ε₂, smoothed by 0.1 eV, has a peak of 9.9 at 6.1 eV.", "Spin–orbit coupling, which is left out, narrows the band gap by 0.06 eV, but hardly changes the least direct one.", "The remaining notes are on the crystal's structure and ground state.", "Learned potentials relaxed some other structures of this formula and put them higher, and DFT didn't calculate them, so one may still be lower."]}, "run_times": {"this_property": ["HSE06 single point with band energies (18 atoms, 3×3×3 k-mesh, bands at 5 k-points): 31 s on 16 vCPUs (Intel Xeon).", "r²SCAN single point with independent-particle optics (18 atoms, 4×4×4 k-mesh, 159 bands, k·p interpolation between the k-points): 2.4 min on 4 vCPUs (Intel Xeon).", "r²SCAN single point with independent-particle optics (18 atoms, 4×4×4 k-mesh, 1 k-point for the optics, 50 empty bands): 69 s on 4 vCPUs (Intel Xeon).", "Together these used 22 vCPU-minutes."]}}